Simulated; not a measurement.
{"formula": "K2Dy4Cu4Se9", "space_group": "C2/m", "property": "band gap", "method": {"name": "HSE06, without phonons or spin–orbit coupling", "program": "our DFT code", "known_error": "In our tests on 80 compounds of Cu or Ag, HSE06 missed the measured gap by 0.35 eV on average, and was usually too narrow."}, "notes": ["Real 4f levels can lie within the gap, and absorb light below it.", "Coordinates of k are in the reciprocal axes of the conventional cell.", "The remaining notes are on the crystal's structure and ground state.", "Dy is calculated as trivalent, with its 4f electrons held in the core, so their moment and levels are left out. Its PAW file is pslibrary's, regenerated with an added f projector that was set by agreement with VASP."], "values": {"band_gap_eV": 1.55, "gap_type": "indirect", "valence_top_at": "Γ", "conduction_bottom_at": "zone-boundary point k = (1, 0, 0)", "least_direct_gap_eV": 1.78, "least_direct_gap_at": "zone-boundary point k = (1, 0, 0)"}, "structure": {"cell": {"a": 14.223, "b": 4.092, "c": 16.445, "beta": 109.27}, "sites": [["K", "4i", 0.0321, 0, 0.7683], ["Dy", "4i", 0.2329, 0, 0.604], ["Dy", "4i", 0.345, 0, 0.9443], ["Cu", "4i", 0.2408, 0, 0.2286], ["Cu", "4i", 0.4265, 0, 0.5293], ["Se", "2a", 0, 0, 0], ["Se", "4i", 0.1353, 0, 0.4236], ["Se", "4i", 0.3015, 0, 0.1046], ["Se", "4i", 0.3548, 0, 0.7776], ["Se", "4i", 0.3922, 0, 0.3703]], "relaxed_in": "r²SCAN", "starting_structure": "a calculated one from the Materials Project"}, "ground_state": {"method": "r²SCAN", "program": "our DFT code", "energy_above_hull_meV_per_atom": 5, "band_gap_eV": 0.94, "magnetic_order_without_4f_moments": "none"}, "run_times": {"this_property": ["Our DFT code, HSE06 single point with band energies (19 atoms, 40 k-points, bands at 2 k-points): 7.5 min on 32 vCPUs (AMD EPYC)."]}}